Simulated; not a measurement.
{"formula": "Y2GaSi2", "space_group": "P4/mbm", "property": "electric field gradients and quadrupole couplings", "method": {"name": "r²SCAN", "program": "dft", "known_error": "In our tests on 74 crystals, 83 quadrupole couplings of various elements lay typically 10% from the measured ones, and within 25% four times in five, though small ones can be far off."}, "notes": ["The gradients are for atoms at rest. Vzz is the tensor's principal value of largest size. A coupling is the size of eQVzz/h, for the isotope's tabulated quadrupole moment Q (Stone, IAEA, INDC(NDS)-0833, 2021)."], "caution": "Some of these results are doubtful; see the notes after them.", "values": {"sites": {"Y": {"Vzz_1e21_V_per_m2": 6.02, "asymmetry": 0.55}, "Ga": {"Vzz_1e21_V_per_m2": -4.95, "asymmetry": 0.0, "Vzz_axis": "along c", "isotope": "69Ga", "quadrupole_coupling_size_MHz": 20.5, "highest_NQR_line_MHz": 10.2}, "Si": {"Vzz_1e21_V_per_m2": -3.65, "asymmetry": 0.3}}}, "structure": {"cell": {"a": 6.971, "c": 4.229}, "sites": [["Y", "4g", 0.1801, 0.6801, 0], ["Ga", "2b", 0, 0, 0.5], ["Si", "4h", 0.3808, 0.8808, 0.5]], "relaxed_in": "r²SCAN", "starting_structure": "a calculated one from the Alexandria database"}, "ground_state": {"method": "r²SCAN", "program": "dft", "energy_above_hull_meV_per_atom": 66, "magnetic_order": "none"}, "notes_on_the_results": {"notes": ["By Löwdin's projections, Ga's p orbital along the axis of Vzz holds 0.88 electrons, and the two across it 0.66 each on average. These counts move charge from anions to cations, so they compare only between sites with like neighbours, and to about 0.03 electron. In our tests such counts followed large changes of a gradient, but not always those of about 10%.", "At Y and Si, a coarser mesh of k-points may change the gradient by up to a quarter, or by 0.04 × 10²¹ V/m² where it is small.", "The remaining notes are on the crystal's structure and ground state.", "Another structure of this formula, one built by analogy with a form of Y₂AlSi₂, in space group Immm, lies 16 meV per atom below the crystal."]}, "run_times": {"this_property": ["r²SCAN single point with electric field gradients (10 atoms, 1,944 k-points): 6 s on 16 vCPUs (AMD EPYC).", "r²SCAN single point with electric field gradients (10 atoms, 900 k-points): 18 s on 4 vCPUs (AMD EPYC).", "r²SCAN single point (10 atoms, 400 k-points): 23 s on 4 vCPUs (Intel Xeon).", "Together these used 4.3 vCPU-minutes."]}}